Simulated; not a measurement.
{"formula": "BaScGa2", "space_group": "P4/mmm", "property": "Bader charges", "method": {"name": "r²SCAN, with Bader's analysis of the density", "program": "our DFT code", "known_error": "In our tests on over 100 crystals, our DFT code's and VASP's mean charges of an element differed by 0.01 e in the median, and by about 0.3 e at most, in perchlorates, where our DFT code's match a calculation with all the electrons."}, "notes": ["A Bader charge is not an oxidation state: in a salt it's usually smaller, and in an alloy it also counts how the atoms share the space.", "Our own script averages the atoms' charges, and gives any maximum of the density on a bond between two like atoms of a non-metal or metalloid to those atoms.", "Electrons between the atoms, as in an electride, count as an atom's unless the density has a maximum there."], "values": {"mean_charges_e": {"Ba": 1.06, "Sc": 1.44, "Ga": -1.25}, "mean_basin_volumes_Å3": {"Ba": 27.9, "Sc": 13.0, "Ga": 29.7}}, "structure": {"cell": {"a": 3.651, "c": 7.519}, "sites": [["Ba", "1a", 0, 0, 0], ["Sc", "1b", 0, 0, 0.5], ["Ga", "2h", 0.5, 0.5, 0.3179]], "relaxed_in": "r²SCAN", "starting_structure": "a calculated one from the Alexandria database"}, "ground_state": {"method": "r²SCAN", "program": "our DFT code", "energy_above_hull_meV_per_atom": 87, "magnetic_order": "none"}, "run_times": {"this_property": ["Our DFT code, r²SCAN single point with Bader charges (4 atoms, 1,944 k-points): 28 s on 4 vCPUs (Intel Xeon)."]}}